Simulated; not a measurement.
{"material": "amorphous Hf₀.₉Dy₀.₁O₁.₉₅ on InP", "family": "amorphous insulators on silicon, germanium and other cubic channels", "design": {"channel": "InP", "host": "Hf", "guest": "Dy", "share": 0.1, "nitrogen": 0}, "what": "one periodic stack of amorphous Hf₀.₉Dy₀.₁O₁.₉₅ and InP(001), with two interfaces", "formula": "Dy4Hf40In48O98P40", "method": "A stack is periodic, with two abrupt interfaces on InP(001), and has no native oxide, interlayer, hydrogen or fixed charge. Both of the channel's faces end in In. The insulator has just enough extra anions to take the electrons of the faces' cut bonds. The insulator was melted and quenched between the faces by the learned potential PET-MAD, with every mass set to 25 u, under restraints that keep the channel whole, its back bonds free of anions, the anions apart and the film unpolarised. Then r²SCAN relaxed it for up to about eight steps at one k-point, with the channel's inner planes held, and lined up the two sides by the potentials at their atoms. The insulator's edges are medians over 6 cells of the glass alone, which PET-MAD quenched and r²SCAN relaxed. They are from PBE0 with 1/ε∞ of exact exchange, in one snapshot of PET-MAD's zero-point and 300 K vibrations. The channel's edges are HSE06's at r²SCAN's lattice, with the valence edge raised as spin–orbit coupling raises r²SCAN's. The code is our DFT code, but for the channel's lattice and spin–orbit shift and the glass's ε∞, which are VASP's.", "check_against_measurements": {"summary": "This method failed its check, against internal photoemission from one group on 12 channels and photoemission from seven groups on silicon. Between channels, a change in the insulator's conduction edge over the channel's valence edge was 0.68 eV off (root mean square), where 0.5 was allowed and predicting no change gives 0.70. A change of insulator was 0.69 eV off for electrons, against 0.64, and 0.87 for holes, against 0.92. Without silica, both were about twice as far off as predicting no change. Against internal photoemission, the conduction edges of insulators other than silica lay 0.5 eV too low on silicon, on average, and 0.5 eV too high on germanium. Barriers for holes were 0.7 eV too high on average, and Al₂O₃'s and HfO₂'s on silicon 0.9 to 2.3 eV too high. Nine of the alloy channels weren't compared, SiGe among them. The channel's gap, which the barrier for electrons subtracts, is unchecked, as are the density, the permittivity and the bonds.", "properties": {}}, "known_limit": "Where our DFT code holds a lanthanide's 4f shell in the core, it uses pslibrary's PAW files with an added f projector. That projector was set by agreement with VASP, so a repeat in VASP isn't wholly independent.", "caveats": ["The potential feels no long-range field, and it sets where the ions near the interface end up, and so the interface's dipole. Melting eight pairs again in r²SCAN moved their mean barriers by up to 0.7 eV, and the standard errors leave that out.", "A stack has a gap if r²SCAN gives it over 0.3 eV at its one k-point. The others are averaged in, and the mean is unsound if they are the majority.", "The learned potential treated Dy as Y. DFT has Dy with its 4f shell in the core, so the edges leave out any 4f levels.", "By our own rule, a cell is partly crystallised if its cations' strongest Bragg peak is over half a perfect crystal's. Glassy ones have 0.15 to 0.4 of it, and some lie between.", "The hybrid's gaps of these glasses can miss those of real films by about 2 eV either way. Silica's is 9.9 eV against a measured 8.9 (Afanas'ev and Stesmans, 2000)."], "this_stack": {"electron_barrier_ev": 2.27, "hole_barrier_ev": 2.421, "r2scan_gap_at_one_k_point_ev": 1.843}, "mean_of_all_stacks": {"electron_barrier_ev": 2.571, "hole_barrier_ev": 2.119, "percent_with_a_gap": 100.0}, "partly_crystallised": false, "strongest_bragg_peak_of_the_cations": 0.314, "mean_atom_of_the_channel_faces": {"bonds_to_insulator_anions": 2.375, "bonds_to_insulator_cations": 0.062, "bonds_along_the_face": 0.0, "share_with_under_four_bonds": 0.0}, "largest_force_left_ev_angstrom": 0.079, "quench_ps": 13.8, "structure_from_learned_potential": {"lattice_angstrom": [[11.81, 0.0, 0.0], [0.0, 11.81, 0.0], [0.0, 0.0, 30.578]], "sites_fractional": [["In", 0.0226, 0.0077, 0.486], ["In", 0.2423, 0.2441, 0.4811], ["In", 0.992, 0.5316, 0.4784], ["In", 0.2267, 0.7326, 0.4889], ["In", 0.5375, 0.0346, 0.4905], ["In", 0.7801, 0.2869, 0.4811], ["In", 0.5064, 0.5005, 0.4825], ["In", 0.7276, 0.7351, 0.4886], ["P", 0.1188, 0.384, 0.4376], ["P", 0.3827, 0.1222, 0.4383], ["P", 0.1317, 0.8726, 0.4359], ["P", 0.3688, 0.6232, 0.4392], ["P", 0.6322, 0.3813, 0.433], ["P", 0.884, 0.1263, 0.4386], ["P", 0.6243, 0.8811, 0.4408], ["P", 0.8614, 0.6427, 0.4308], ["In", 0.0024, 0.2523, 0.3872], ["In", 0.2561, 0.0016, 0.3877], ["In", 0.0021, 0.7559, 0.3858], ["In", 0.2498, 0.499, 0.3872], ["In", 0.5017, 0.25, 0.3878], ["In", 0.7535, 0.0013, 0.3891], ["In", 0.4982, 0.7532, 0.3897], ["In", 0.7527, 0.5047, 0.3843], ["P", 0.125, 0.125, 0.3379], ["P", 0.375, 0.375, 0.3379], ["P", 0.125, 0.625, 0.3379], ["P", 0.375, 0.875, 0.3379], ["P", 0.625, 0.125, 0.3379], ["P", 0.875, 0.375, 0.3379], ["P", 0.625, 0.625, 0.3379], ["P", 0.875, 0.875, 0.3379], ["In", 0.0, 0.0, 0.2897], ["In", 0.25, 0.25, 0.2897], ["In", 0.0, 0.5, 0.2897], ["In", 0.25, 0.75, 0.2897], ["In", 0.5, 0.0, 0.2897], ["In", 0.75, 0.25, 0.2897], ["In", 0.5, 0.5, 0.2897], ["In", 0.75, 0.75, 0.2897], ["P", 0.125, 0.375, 0.2414], ["P", 0.375, 0.125, 0.2414], ["P", 0.125, 0.875, 0.2414], ["P", 0.375, 0.625, 0.2414], ["P", 0.625, 0.375, 0.2414], ["P", 0.875, 0.125, 0.2414], ["P", 0.625, 0.875, 0.2414], ["P", 0.875, 0.625, 0.2414], ["In", 0.0, 0.25, 0.1931], ["In", 0.25, 0.0, 0.1931], ["In", 0.0, 0.75, 0.1931], ["In", 0.25, 0.5, 0.1931], ["In", 0.5, 0.25, 0.1931], ["In", 0.75, 0.0, 0.1931], ["In", 0.5, 0.75, 0.1931], ["In", 0.75, 0.5, 0.1931], ["P", 0.125, 0.125, 0.1448], ["P", 0.375, 0.375, 0.1448], ["P", 0.125, 0.625, 0.1448], ["P", 0.375, 0.875, 0.1448], ["P", 0.625, 0.125, 0.1448], ["P", 0.875, 0.375, 0.1448], ["P", 0.625, 0.625, 0.1448], ["P", 0.875, 0.875, 0.1448], ["In", 0.0024, 0.0022, 0.0969], ["In", 0.2539, 0.2472, 0.0954], ["In", 0.0007, 0.4969, 0.0965], ["In", 0.2568, 0.746, 0.0971], ["In", 0.5009, 0.0016, 0.0964], ["In", 0.7539, 0.246, 0.0974], ["In", 0.4992, 0.5026, 0.0945], ["In", 0.7476, 0.7468, 0.0964], ["P", 0.1316, 0.3771, 0.0484], ["P", 0.3859, 0.1289, 0.0448], ["P", 0.1338, 0.8758, 0.0512], ["P", 0.3819, 0.6352, 0.0431], ["P", 0.6355, 0.3757, 0.0491], ["P", 0.8866, 0.1343, 0.0482], ["P", 0.62, 0.8727, 0.0478], ["P", 0.8624, 0.6093, 0.05], ["In", 0.0265, 0.2442, 0.994], ["In", 0.2784, 0.9753, 0.0032], ["In", 0.9948, 0.7451, 0.0136], ["In", 0.2313, 0.5292, 0.9999], ["In", 0.5028, 0.2796, 0.9956], ["In", 0.7772, 0.9794, 0.0101], ["In", 0.5055, 0.7615, 0.9862], ["In", 0.7768, 0.4561, 0.9893], ["O", 0.2813, 0.2235, 0.8746], ["O", 0.0958, 0.8738, 0.9232], ["O", 0.1769, 0.5407, 0.8047], ["O", 0.8364, 0.5833, 0.9402], ["Dy", 0.8759, 0.405, 0.5809], ["O", 0.0691, 0.6668, 0.5156], ["O", 0.2198, 0.7177, 0.8754], ["Hf", 0.9875, 0.765, 0.5621], ["O", 0.8437, 0.3577, 0.8482], ["O", 0.9759, 0.7718, 0.8122], ["O", 0.069, 0.2872, 0.8764], ["O", 0.5598, 0.2765, 0.8089], ["Dy", 0.7042, 0.9035, 0.6152], ["O", 0.5209, 0.536, 0.7047], ["O", 0.3817, 0.3886, 0.7714], ["Hf", 0.379, 0.5029, 0.6604], ["Hf", 0.1462, 0.3049, 0.6495], ["Hf", 0.1683, 0.0598, 0.5759], ["O", 0.7843, 0.0339, 0.9434], ["O", 0.5337, 0.0193, 0.9326], ["O", 0.0555, 0.9271, 0.548], ["Hf", 0.6021, 0.6721, 0.7366], ["Hf", 0.0144, 0.3766, 0.8267], ["O", 0.3073, 0.5993, 0.7169], ["O", 0.6631, 0.8084, 0.9508], ["O", 0.0883, 0.511, 0.7067], ["Hf", 0.2897, 0.3417, 0.9244], ["O", 0.8434, 0.7873, 0.5333], ["Hf", 0.7721, 0.5039, 0.8275], ["Hf", 0.51, 0.8103, 0.8258], ["O", 0.6445, 0.7985, 0.8677], ["Hf", 0.6435, 0.3614, 0.6522], ["O", 0.1155, 0.1994, 0.6034], ["Hf", 0.0843, 0.1815, 0.7498], ["O", 0.507, 0.4378, 0.6224], ["O", 0.6667, 0.7187, 0.6012], ["O", 0.4743, 0.9474, 0.7925], ["Hf", 0.1111, 0.6717, 0.8324], ["O", 0.0274, 0.0954, 0.9548], ["O", 0.9023, 0.5569, 0.6752], ["O", 0.9073, 0.4762, 0.78], ["Hf", 0.2284, 0.9718, 0.674], ["Hf", 0.3636, 0.2186, 0.7131], ["O", 0.6479, 0.5281, 0.8754], ["Dy", 0.572, 0.3935, 0.751], ["Hf", 0.3935, 0.2904, 0.8252], ["Hf", 0.807, 0.815, 0.8257], ["O", 0.1801, 0.7791, 0.7806], ["O", 0.7558, 0.2781, 0.6192], ["O", 0.8713, 0.4436, 0.5119], ["O", 0.0773, 0.6243, 0.9757], ["Dy", 0.8483, 0.1481, 0.839], ["O", 0.663, 0.5362, 0.779], ["Hf", 0.3063, 0.028, 0.7995], ["Hf", 0.5715, 0.581, 0.5826], ["O", 0.4323, 0.6393, 0.6157], ["Hf", 0.7038, 0.1671, 0.5691], ["O", 0.8826, 0.8091, 0.6273], ["O", 0.5259, 0.4395, 0.5449], ["O", 0.9036, 0.8721, 0.9843], ["O", 0.1031, 0.8806, 0.7055], ["O", 0.5399, 0.2071, 0.6001], ["O", 0.2909, 0.9546, 0.6077], ["O", 0.1259, 0.3441, 0.7747], ["O", 0.6391, 0.1727, 0.5076], ["Hf", 0.9573, 0.9244, 0.6683], ["Hf", 0.4946, 0.9663, 0.7118], ["O", 0.4898, 0.7948, 0.7172], ["O", 0.2993, 0.3662, 0.6182], ["O", 0.1339, 0.0296, 0.7817], ["O", 0.0884, 0.9965, 0.6347], ["O", 0.7442, 0.3889, 0.705], ["Hf", 0.4128, 0.3193, 0.5737], ["O", 0.0452, 0.4208, 0.619], ["Hf", 0.7948, 0.6538, 0.6377], ["O", 0.4785, 0.1251, 0.7457], ["O", 0.6765, 0.04, 0.8506], ["O", 0.4384, 0.1182, 0.8373], ["Hf", 0.2591, 0.8591, 0.9062], ["O", 0.932, 0.6065, 0.594], ["Hf", 0.532, 0.4661, 0.9188], ["O", 0.2992, 0.8121, 0.6718], ["O", 0.8364, 0.8663, 0.8878], ["O", 0.4159, 0.8774, 0.8744], ["Hf", 0.4028, 0.0821, 0.9024], ["Hf", 0.1282, 0.136, 0.9003], ["Hf", 0.8084, 0.0213, 0.7377], ["O", 0.9741, 0.0657, 0.7232], ["O", 0.8043, 0.9997, 0.6705], ["O", 0.6043, 0.632, 0.5185], ["O", 0.3437, 0.3478, 0.5163], ["O", 0.561, 0.62, 0.944], ["O", 0.6407, 0.374, 0.9501], ["Hf", 0.2211, 0.4717, 0.7488], ["Hf", 0.0095, 0.5158, 0.9325], ["O", 0.3176, 0.9458, 0.737], ["Hf", 0.4456, 0.0526, 0.6047], ["O", 0.2397, 0.0047, 0.8605], ["O", 0.7751, 0.0257, 0.5762], ["O", 0.7145, 0.6968, 0.6922], ["O", 0.2852, 0.1874, 0.7765], ["Hf", 0.7102, 0.6739, 0.911], ["O", 0.8357, 0.2489, 0.5435], ["O", 0.4007, 0.4272, 0.9658], ["O", 0.7466, 0.1541, 0.7758], ["O", 0.8969, 0.8604, 0.7273], ["O", 0.9682, 0.2233, 0.7956], ["O", 0.1971, 0.161, 0.6941], ["O", 0.9354, 0.386, 0.9656], ["O", 0.0184, 0.5373, 0.8668], ["O", 0.1471, 0.1168, 0.5127], ["O", 0.5526, 0.9649, 0.6493], ["O", 0.2347, 0.5781, 0.6353], ["Hf", 0.9504, 0.9545, 0.9277], ["O", 0.8122, 0.6536, 0.8515], ["O", 0.7158, 0.5033, 0.6139], ["O", 0.4115, 0.4059, 0.8746], ["O", 0.1801, 0.2425, 0.9539], ["O", 0.4297, 0.2247, 0.9369], ["O", 0.428, 0.7019, 0.7887], ["O", 0.3314, 0.1524, 0.5725], ["O", 0.6429, 0.9845, 0.7425], ["Hf", 0.6704, 0.9478, 0.9094], ["O", 0.6653, 0.7759, 0.7871], ["Hf", 0.0619, 0.5784, 0.6427], ["O", 0.1801, 0.4702, 0.9358], ["O", 0.9861, 0.062, 0.8743], ["Hf", 0.9176, 0.4293, 0.7176], ["Hf", 0.5913, 0.0993, 0.7963], ["Hf", 0.2824, 0.7369, 0.611], ["O", 0.3827, 0.0794, 0.6719], ["O", 0.5117, 0.3, 0.6917], ["O", 0.3478, 0.8331, 0.9649], ["O", 0.106, 0.7368, 0.6145], ["O", 0.8719, 0.9656, 0.7985], ["O", 0.2946, 0.759, 0.5483], ["Hf", 0.0351, 0.8923, 0.7671], ["O", 0.2786, 0.3708, 0.6962], ["Hf", 0.3208, 0.7573, 0.7392], ["O", 0.0136, 0.2952, 0.6989], ["O", 0.5366, 0.9876, 0.5571], ["O", 0.2667, 0.0327, 0.938]]}, "structure_after_r2scan": {"lattice_angstrom": [[11.81, 0.0, 0.0], [0.0, 11.81, 0.0], [0.0, 0.0, 30.578]], "sites_fractional": [["In", 0.0176, 0.0042, 0.4842], ["In", 0.2423, 0.2399, 0.481], ["In", 0.988, 0.5246, 0.4775], ["In", 0.222, 0.728, 0.4868], ["In", 0.5358, 0.0281, 0.4876], ["In", 0.7756, 0.2827, 0.4797], ["In", 0.4931, 0.4828, 0.4832], ["In", 0.7207, 0.724, 0.4891], ["P", 0.1177, 0.3795, 0.4377], ["P", 0.3806, 0.1191, 0.4373], ["P", 0.1287, 0.8706, 0.4349], ["P", 0.3664, 0.6179, 0.4393], ["P", 0.6278, 0.3785, 0.4323], ["P", 0.8801, 0.1232, 0.4377], ["P", 0.624, 0.8739, 0.4398], ["P", 0.8586, 0.6389, 0.4308], ["In", 0.0003, 0.2495, 0.387], ["In", 0.2536, 0.9995, 0.3871], ["In", 0.9991, 0.7527, 0.3857], ["In", 0.2474, 0.4967, 0.3871], ["In", 0.4998, 0.2478, 0.3872], ["In", 0.7506, 0.9977, 0.3886], ["In", 0.4958, 0.7489, 0.3896], ["In", 0.7496, 0.5016, 0.3842], ["P", 0.125, 0.125, 0.3379], ["P", 0.375, 0.375, 0.3379], ["P", 0.125, 0.625, 0.3379], ["P", 0.375, 0.875, 0.3379], ["P", 0.625, 0.125, 0.3379], ["P", 0.875, 0.375, 0.3379], ["P", 0.625, 0.625, 0.3379], ["P", 0.875, 0.875, 0.3379], ["In", 0.0, 0.0, 0.2897], ["In", 0.25, 0.25, 0.2897], ["In", 0.0, 0.5, 0.2897], ["In", 0.25, 0.75, 0.2897], ["In", 0.5, 0.0, 0.2897], ["In", 0.75, 0.25, 0.2897], ["In", 0.5, 0.5, 0.2897], ["In", 0.75, 0.75, 0.2897], ["P", 0.125, 0.375, 0.2414], ["P", 0.375, 0.125, 0.2414], ["P", 0.125, 0.875, 0.2414], ["P", 0.375, 0.625, 0.2414], ["P", 0.625, 0.375, 0.2414], ["P", 0.875, 0.125, 0.2414], ["P", 0.625, 0.875, 0.2414], ["P", 0.875, 0.625, 0.2414], ["In", 0.0, 0.25, 0.1931], ["In", 0.25, 0.0, 0.1931], ["In", 0.0, 0.75, 0.1931], ["In", 0.25, 0.5, 0.1931], ["In", 0.5, 0.25, 0.1931], ["In", 0.75, 0.0, 0.1931], ["In", 0.5, 0.75, 0.1931], ["In", 0.75, 0.5, 0.1931], ["P", 0.125, 0.125, 0.1448], ["P", 0.375, 0.375, 0.1448], ["P", 0.125, 0.625, 0.1448], ["P", 0.375, 0.875, 0.1448], ["P", 0.625, 0.125, 0.1448], ["P", 0.875, 0.375, 0.1448], ["P", 0.625, 0.625, 0.1448], ["P", 0.875, 0.875, 0.1448], ["In", 0.0007, 0.0025, 0.0965], ["In", 0.2531, 0.248, 0.0946], ["In", 0.9975, 0.5001, 0.0962], ["In", 0.2555, 0.7481, 0.0957], ["In", 0.4984, 0.0031, 0.095], ["In", 0.7507, 0.2488, 0.0974], ["In", 0.4967, 0.5051, 0.0936], ["In", 0.7449, 0.7488, 0.0954], ["P", 0.1298, 0.3806, 0.0483], ["P", 0.3801, 0.1275, 0.0419], ["P", 0.1291, 0.8756, 0.0492], ["P", 0.3791, 0.6361, 0.0406], ["P", 0.6324, 0.3775, 0.0479], ["P", 0.882, 0.1346, 0.0485], ["P", 0.615, 0.8719, 0.0457], ["P", 0.8575, 0.6093, 0.0485], ["In", 0.0209, 0.2475, 0.9965], ["In", 0.2665, 0.9764, 0.998], ["In", 0.9905, 0.7441, 0.0112], ["In", 0.2248, 0.5307, 0.9977], ["In", 0.4984, 0.2816, 0.9943], ["In", 0.7721, 0.9815, 0.0088], ["In", 0.501, 0.7618, 0.9822], ["In", 0.7727, 0.4562, 0.9879], ["O", 0.271, 0.2189, 0.8725], ["O", 0.093, 0.8763, 0.9234], ["O", 0.1617, 0.515, 0.8048], ["O", 0.8329, 0.5804, 0.9383], ["Dy", 0.8716, 0.3968, 0.5801], ["O", 0.065, 0.6615, 0.5138], ["O", 0.1795, 0.7088, 0.8759], ["Hf", 0.9838, 0.7573, 0.5602], ["O", 0.8403, 0.3497, 0.8437], ["O", 0.9697, 0.7644, 0.8077], ["O", 0.0644, 0.3011, 0.8778], ["O", 0.5528, 0.267, 0.8043], ["Dy", 0.7054, 0.8925, 0.6111], ["O", 0.5232, 0.522, 0.7012], ["O", 0.3792, 0.3897, 0.7704], ["Hf", 0.3743, 0.4916, 0.6574], ["Hf", 0.1431, 0.2944, 0.6478], ["Hf", 0.1645, 0.0511, 0.5731], ["O", 0.7734, 0.0345, 0.9425], ["O", 0.513, 0.9921, 0.9204], ["O", 0.0513, 0.9199, 0.5457], ["Hf", 0.6012, 0.6629, 0.7345], ["Hf", 0.0174, 0.3753, 0.8224], ["O", 0.305, 0.5872, 0.7123], ["O", 0.6606, 0.8058, 0.948], ["O", 0.0882, 0.4994, 0.7031], ["Hf", 0.2866, 0.3434, 0.9222], ["O", 0.8365, 0.7795, 0.5337], ["Hf", 0.7755, 0.5011, 0.8261], ["Hf", 0.505, 0.7815, 0.8257], ["O", 0.646, 0.798, 0.8644], ["Hf", 0.6433, 0.3539, 0.6528], ["O", 0.1137, 0.189, 0.6019], ["Hf", 0.0862, 0.1698, 0.7488], ["O", 0.5035, 0.4213, 0.6217], ["O", 0.6644, 0.7074, 0.599], ["O", 0.4743, 0.9292, 0.8003], ["Hf", 0.0968, 0.6581, 0.8275], ["O", 0.0177, 0.1006, 0.9558], ["O", 0.9003, 0.5459, 0.6728], ["O", 0.9098, 0.4721, 0.7774], ["Hf", 0.2268, 0.9631, 0.6708], ["Hf", 0.3636, 0.2052, 0.7109], ["O", 0.6468, 0.5235, 0.873], ["Dy", 0.5722, 0.3876, 0.75], ["Hf", 0.3876, 0.2866, 0.8224], ["Hf", 0.8035, 0.8119, 0.8233], ["O", 0.1776, 0.7576, 0.7758], ["O", 0.7499, 0.2695, 0.618], ["O", 0.8673, 0.437, 0.5111], ["O", 0.0688, 0.6197, 0.9735], ["Dy", 0.8438, 0.1499, 0.837], ["O", 0.6658, 0.5282, 0.7774], ["Hf", 0.3161, 0.0194, 0.794], ["Hf", 0.5703, 0.5691, 0.5812], ["O", 0.4279, 0.6248, 0.613], ["Hf", 0.7011, 0.1602, 0.5669], ["O", 0.8802, 0.8002, 0.6251], ["O", 0.5335, 0.4231, 0.5448], ["O", 0.8989, 0.8743, 0.9832], ["O", 0.1027, 0.8743, 0.7031], ["O", 0.5354, 0.1922, 0.5965], ["O", 0.2875, 0.9481, 0.6047], ["O", 0.121, 0.3351, 0.7684], ["O", 0.635, 0.1664, 0.5057], ["Hf", 0.9554, 0.9158, 0.666], ["Hf", 0.4965, 0.9533, 0.7064], ["O", 0.4916, 0.7855, 0.7115], ["O", 0.2969, 0.3534, 0.6161], ["O", 0.139, 0.017, 0.7809], ["O", 0.0865, 0.9869, 0.6321], ["O", 0.7464, 0.3802, 0.7045], ["Hf", 0.4138, 0.3078, 0.5723], ["O", 0.0415, 0.4085, 0.6164], ["Hf", 0.7927, 0.6445, 0.6359], ["O", 0.4588, 0.0974, 0.7477], ["O", 0.677, 0.0413, 0.8486], ["O", 0.4348, 0.1178, 0.8349], ["Hf", 0.2566, 0.8431, 0.9021], ["O", 0.929, 0.5967, 0.5915], ["Hf", 0.5298, 0.4645, 0.9167], ["O", 0.2971, 0.8015, 0.668], ["O", 0.8357, 0.8699, 0.8853], ["O", 0.4017, 0.774, 0.8741], ["Hf", 0.3901, 0.0853, 0.8991], ["Hf", 0.1148, 0.1493, 0.9033], ["Hf", 0.8062, 0.0136, 0.7353], ["O", 0.9741, 0.0556, 0.7224], ["O", 0.8027, 0.9915, 0.6678], ["O", 0.5958, 0.6202, 0.5177], ["O", 0.3509, 0.3473, 0.5133], ["O", 0.5612, 0.6154, 0.9429], ["O", 0.6358, 0.3719, 0.9486], ["Hf", 0.2215, 0.4625, 0.747], ["Hf", 0.0055, 0.5096, 0.9293], ["O", 0.3212, 0.9293, 0.7342], ["Hf", 0.4426, 0.0403, 0.6002], ["O", 0.2787, 0.9686, 0.8556], ["O", 0.7712, 0.018, 0.5723], ["O", 0.7146, 0.6895, 0.6899], ["O", 0.2801, 0.185, 0.7739], ["Hf", 0.7081, 0.6705, 0.9089], ["O", 0.832, 0.2426, 0.5421], ["O", 0.3971, 0.426, 0.9636], ["O", 0.743, 0.147, 0.773], ["O", 0.8957, 0.8532, 0.7245], ["O", 0.9737, 0.2144, 0.7954], ["O", 0.1974, 0.1472, 0.6919], ["O", 0.9317, 0.3846, 0.9647], ["O", 0.9997, 0.5312, 0.8629], ["O", 0.1424, 0.1125, 0.5107], ["O", 0.5534, 0.9552, 0.6443], ["O", 0.23, 0.5644, 0.6309], ["Hf", 0.9482, 0.954, 0.9267], ["O", 0.8096, 0.6528, 0.8505], ["O", 0.7129, 0.4937, 0.6137], ["O", 0.4084, 0.3995, 0.8725], ["O", 0.1763, 0.2482, 0.9548], ["O", 0.4249, 0.2207, 0.9357], ["O", 0.4369, 0.6824, 0.7793], ["O", 0.3293, 0.1441, 0.5676], ["O", 0.6378, 0.9784, 0.7403], ["Hf", 0.6686, 0.9446, 0.9062], ["O", 0.6687, 0.7624, 0.7837], ["Hf", 0.0584, 0.5669, 0.6396], ["O", 0.1784, 0.4723, 0.9328], ["O", 0.9829, 0.0683, 0.8747], ["Hf", 0.9203, 0.4196, 0.7155], ["Hf", 0.5886, 0.0901, 0.795], ["Hf", 0.2778, 0.7236, 0.6084], ["O", 0.384, 0.0684, 0.6687], ["O", 0.5173, 0.2793, 0.693], ["O", 0.3409, 0.8349, 0.9625], ["O", 0.1018, 0.7275, 0.6129], ["O", 0.8704, 0.9605, 0.7958], ["O", 0.289, 0.7522, 0.5465], ["Hf", 0.0345, 0.8844, 0.7643], ["O", 0.2787, 0.3582, 0.6949], ["Hf", 0.3213, 0.7451, 0.7349], ["O", 0.0112, 0.2824, 0.696], ["O", 0.5301, 0.9727, 0.5529], ["O", 0.2518, 0.0344, 0.9325]]}, "definitions": "The barrier for holes is the channel's valence edge less the insulator's, and that for electrons is the insulator's conduction edge less the channel's. By our own rule, the glass's valence edge passes over one filled level for every 20 anions, which in oxides usually puts it 0.2 to 0.7 eV under the highest, and with nitrogen can put it further. Its conduction edge passes over up to as many empty levels that are spread over fewer than ten atoms.", "run_times": ["r²SCAN and HSE06 on the channel's crystal in our DFT code (8 atoms): 28 s on 16 vCPUs (AMD EPYC).", "melt, quench and vibrations of the glass with PET-MAD, 6 runs (103 atoms): 875 to 1,876 s each on 4 vCPUs (AMD EPYC, Intel Xeon).", "r²SCAN relaxation of the glass in our DFT code, 6 runs (103 atoms): 170 to 494 s each on 16 vCPUs (AMD EPYC, Intel Xeon).", "levels of the glass in our DFT code, once with HSE06 and twice with dielectric-dependent PBE0, 6 runs (103 atoms): 437 to 1,045 s each on 16 vCPUs (AMD EPYC, Intel Xeon).", "melt and quench of the insulator on the channel with PET-MAD, 10 runs (230 atoms): 930 to 1,713 s each on 16 vCPUs (AMD EPYC, Intel Xeon).", "r²SCAN relaxation of the stack in our DFT code, 10 runs (230 atoms): 252 to 685 s each on 16 vCPUs (AMD EPYC, Intel Xeon)."]}